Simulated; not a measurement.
{"material": "amorphous SiO₂/largely crystalline HfO₂ with an oxide layer of 50% Dy and 50% La", "family": "dipole layers between amorphous silica and largely crystalline hafnia", "design": {"dopant": "La", "codopant": "Dy", "share": 50}, "added_cations_1e14_per_cm2": {"Dy": 3.63, "La": 3.63}, "method": "Learned potentials made this structure. NEP89 quenched the two films, and PET-MAD relaxed them, and then, with every mass set to 25 u, melted the middle of the stack at 5000 K, held it at 3200 K for 4.5 ps, cooled it to 1400 K in 9 ps and then to 100 K, and relaxed it. r²SCAN in our DFT code at 500 eV (PAW, Γ point, dipole correction) then relaxed it for up to 12 steps, towards 0.12 eV/Å. Atoms tagged 0 stayed where the potentials put them, and those tagged 2 moved as one body. The undoped stacks' and crystalline oxides' values were calculated beforehand in our DFT code, with the same PAW files. A threshold shift is the vacuum step of a blank, which is the same stack with a layer of HfO₂, less this stack's. The learned potential is poor for open 4f shells, so it melted Y in place of Dy, and only the DFT relaxation tells the two apart. There Dy is trivalent, with its 4f electrons held in the core, so their levels are left out of the gap.", "check_against_measurements": "This method missed its check: for six elements, differences between mean shifts were 0.32 V off, where 0.25 was allowed and predicting no change gives 0.44. That supports a large change's direction, and not its size. The other quantities are unchecked. Measured with Dy alone, in other stacks: about −0.25 V from a 1 nm cap, of which an unknown share reached the interface (Van Elshocht et al., Journal of Vacuum Science and Technology B 27, 209, 2009).", "limits": "There is no silicon channel, gate metal or fixed charge, and the layer was put at the interface by hand. The potentials have no explicit long-range electrostatics. PET-MAD's energies favour large dipoles more than r²SCAN's do, so it probably exaggerates differences between layers. The slab's free faces can set its gap. The melt's height is fixed by an assumed volume for each oxide, which the added thickness mostly repeats.", "note": "This is one small glass. Its step scatters from glass to glass by 0.6 to 1.2 V, depending on the layer, so only the mean of many is a prediction. A state's shares are as our DFT code divides it among the atoms, and another division would give other shares.", "caution": "Some of these results are doubtful; see the notes after them.", "zero_of_the_shifts": "The blank only adds HfO₂ to HfO₂, which should shift nothing, yet its vacuum step lies 0.26 ± 0.05 V from that of the stack with no layer, for an unknown cause. So the zero of these shifts is unsure by about that much, and those from the blank were mostly more negative than the measured ones.", "threshold_shift_of_all_cells_V": {"mean": -0.479, "standard_error": 0.073, "cells": 128, "mean_from_the_stack_with_no_layer": -0.215}, "r2SCAN": {"vacuum_step_hafnia_less_silica_eV": -0.873, "slab_gap_eV": 4.225, "highest_filled_state_shares": {"O": 0.95, "Si": 0.0, "Hf": 0.04, "La": 0.0, "Dy": 0.0}, "lowest_empty_state_shares": {"O": 0.4, "Si": 0.03, "Hf": 0.07, "La": 0.47, "Dy": 0.04}, "threshold_shift_V": -1.023, "largest_force_left_eV_per_angstrom": 0.119, "dopants": {"Dy": {"effective_coordination_number": 5.81, "oxygen_bond_angstrom": 2.285, "share_of_its_oxygens_on_Si": 0.6, "share_of_its_oxygens_on_Hf": 0.52}, "La": {"effective_coordination_number": 6.04, "oxygen_bond_angstrom": 2.458, "share_of_its_oxygens_on_Si": 0.68, "share_of_its_oxygens_on_Hf": 0.41}}, "Si_O_Si_bridges": 39, "oxygens_on_one_Si": 18, "O_O_bonds": 0}, "structure_from_the_learned_potentials": {"cell_angstrom": [10.5, 10.5, 29.0], "elements": "O O O O Si Si O Si Si Si Si O O Si O O O O Si O O O Si O O O Si Si O Si Si Si Si O O O O Si O O O Si O Si O O O O Si O O O O O O Si Si O Si O O O O O Si O O O O Si O O Hf O O O O O O O O O O O O O O Hf O Hf O Hf O O Hf O O O O O Hf Hf O Hf O O O O O Hf O Hf Hf Hf O Hf O Hf O Hf O O O O O O Hf Hf Hf O Hf O O O Hf Hf Hf O O O O Hf Hf O La Dy O La O Dy Dy O O Dy O La O O O O O O O La", "tags": "11100110101111110100100100100100010101110111101110000011010011101010010111211112112221122211221212112121222222211222121212121112221211212112111211111111111111111111", "positions_angstrom": [[1.551, 3.305, 10.512], [6.264, 8.245, 17.037], [9.779, 1.764, 15.262], [1.158, 9.436, 7.095], [10.282, 9.322, 7.902], [7.561, 6.634, 11.853], [3.215, 1.449, 13.714], [3.871, 9.848, 6.41], [0.972, 1.791, 10.537], [7.702, 5.45, 6.361], [3.346, 0.441, 9.149], [4.292, 7.294, 10.562], [1.598, 5.791, 10.986], [0.214, 8.251, 13.617], [5.226, 5.062, 16.399], [1.85, 1.012, 9.366], [6.388, 6.367, 6.162], [0.359, 8.533, 11.994], [8.786, 3.986, 8.754], [4.925, 8.612, 6.24], [10.241, 4.632, 9.158], [4.45, 1.598, 8.731], [5.206, 7.167, 6.922], [8.613, 9.734, 11.513], [5.641, 7.363, 8.488], [8.546, 9.056, 5.322], [3.874, 5.602, 15.698], [4.771, 2.083, 7.218], [7.656, 3.997, 5.626], [1.25, 4.749, 9.798], [1.164, 9.407, 5.484], [3.706, 4.853, 7.818], [9.131, 0.048, 5.724], [4.75, 4.994, 9.096], [3.899, 6.18, 6.882], [8.034, 3.538, 10.097], [9.299, 10.493, 7.354], [8.448, 2.178, 10.898], [6.083, 9.246, 10.648], [2.568, 5.97, 16.676], [9.624, 7.906, 7.441], [9.624, 8.653, 10.898], [3.246, 4.709, 14.436], [7.087, 10.291, 11.417], [3.615, 10.089, 10.542], [0.422, 7.996, 5.075], [1.23, 1.191, 11.998], [6.532, 5.98, 10.756], [5.385, 6.353, 9.704], [3.931, 3.467, 6.986], [6.352, 2.299, 7.086], [4.395, 0.877, 6.174], [0.125, 0.099, 5.018], [2.744, 9.601, 5.225], [6.505, 0.037, 12.887], [3.876, 0.983, 15.132], [9.46, 7.758, 5.805], [8.784, 7.268, 10.932], [7.792, 2.586, 6.432], [8.871, 6.288, 5.585], [8.225, 5.462, 12.794], [7.259, 1.114, 10.503], [10.142, 4.615, 14.457], [8.246, 1.367, 5.442], [4.584, 8.854, 11.062], [8.867, 2.793, 7.643], [8.524, 2.312, 12.479], [2.251, 5.004, 8.516], [7.91, 5.144, 7.966], [8.99, 5.75, 14.192], [3.472, 9.816, 7.997], [10.324, 9.17, 9.527], [4.502, 4.261, 19.92], [5.713, 9.329, 19.818], [1.472, 9.523, 23.979], [8.496, 7.805, 18.255], [0.873, 3.971, 19.024], [8.684, 4.469, 17.987], [8.341, 6.018, 20.331], [6.715, 6.024, 23.982], [3.398, 8.266, 18.172], [3.186, 2.067, 16.165], [1.787, 7.772, 22.162], [9.53, 9.528, 23.93], [9.527, 6.032, 23.937], [4.034, 8.721, 12.575], [3.218, 2.523, 20.336], [5.568, 0.775, 23.551], [4.317, 4.282, 21.969], [8.159, 6.028, 22.46], [8.298, 9.577, 20.26], [4.464, 7.793, 19.787], [4.317, 0.775, 21.964], [7.043, 4.277, 22.166], [9.755, 7.713, 19.804], [7.042, 0.776, 22.166], [5.513, 6.049, 19.286], [4.273, 6.035, 23.927], [0.325, 6.026, 20.111], [0.815, 3.241, 16.598], [5.571, 4.276, 23.554], [9.587, 0.675, 19.85], [7.041, 7.776, 22.169], [9.521, 4.408, 19.868], [1.79, 0.775, 22.162], [9.569, 0.776, 21.976], [9.529, 2.526, 23.931], [6.716, 9.526, 23.982], [1.788, 4.279, 22.157], [2.905, 9.524, 22.446], [4.274, 9.527, 23.919], [4.682, 0.816, 19.786], [7.174, 9.506, 18.345], [0.325, 0.774, 23.557], [9.568, 4.279, 21.977], [5.567, 7.776, 23.555], [1.673, 7.635, 13.97], [0.325, 4.275, 23.558], [1.134, 9.85, 16.864], [0.322, 7.773, 23.56], [3.188, 9.537, 20.377], [1.471, 6.021, 23.98], [0.326, 9.465, 20.103], [1.472, 2.528, 23.973], [3.097, 6.069, 20.248], [8.891, 0.222, 17.932], [9.289, 3.745, 16.214], [2.908, 6.026, 22.449], [8.157, 9.526, 22.458], [4.274, 2.527, 23.918], [2.065, 2.517, 18.101], [6.716, 2.526, 23.978], [5.662, 2.747, 19.516], [0.81, 1.162, 18.941], [8.159, 2.526, 22.457], [1.834, 9.695, 18.811], [2.906, 2.528, 22.444], [3.373, 4.11, 18.28], [3.282, 0.763, 18.391], [9.57, 7.773, 21.976], [0.938, 7.631, 18.34], [1.817, 5.79, 18.712], [9.828, 10.49, 16.094], [4.317, 7.775, 21.966], [1.53, 3.028, 14.381], [7.078, 6.244, 17.578], [5.479, 1.134, 15.216], [5.974, 8.81, 14.655], [8.214, 5.611, 15.609], [7.631, 1.432, 14.225], [2.316, 10.141, 12.943], [6.046, 0.663, 18.167], [3.512, 9.888, 15.135], [2.45, 8.161, 16.151], [7.539, 2.908, 15.864], [5.62, 2.702, 17.047], [6.757, 7.588, 12.852], [8.068, 10.0, 15.333], [9.529, 7.296, 14.085], [0.284, 9.709, 14.297], [4.169, 7.058, 14.977], [8.762, 2.507, 20.271], [9.887, 1.745, 10.205], [3.098, 6.362, 12.626]]}, "structure_after_r2SCAN": {"cell_angstrom": [10.5, 10.5, 29.0], "elements": "O O O O Si Si O Si Si Si Si O O Si O O O O Si O O O Si O O O Si Si O Si Si Si Si O O O O Si O O O Si O Si O O O O Si O O O O O O Si Si O Si O O O O O Si O O O O Si O O Hf O O O O O O O O O O O O O O Hf O Hf O Hf O O Hf O O O O O Hf Hf O Hf O O O O O Hf O Hf Hf Hf O Hf O Hf O Hf O O O O O O Hf Hf Hf O Hf O O O Hf Hf Hf O O O O Hf Hf O La Dy O La O Dy Dy O O Dy O La O O O O O O O La", "tags": "11100110101111110100100100100100010101110111101110000011010011101010010111211112112221122211221212112121222222211222121212121112221211212112111211111111111111111111", "positions_angstrom": [[1.572, 3.29, 10.48], [6.39, 8.207, 16.94], [9.878, 1.729, 15.152], [1.158, 9.436, 7.095], [10.282, 9.322, 7.902], [7.624, 6.6, 11.785], [3.343, 1.409, 13.597], [3.871, 9.848, 6.41], [0.995, 1.778, 10.54], [7.702, 5.45, 6.361], [3.368, 0.43, 9.156], [4.333, 7.264, 10.539], [1.604, 5.766, 10.99], [0.312, 8.212, 13.532], [5.352, 5.058, 16.297], [1.872, 0.977, 9.391], [6.388, 6.367, 6.162], [0.434, 8.5, 11.916], [8.786, 3.986, 8.754], [4.925, 8.612, 6.24], [10.24, 4.626, 9.159], [4.45, 1.598, 8.731], [5.206, 7.167, 6.922], [8.662, 9.694, 11.526], [5.641, 7.363, 8.488], [8.546, 9.056, 5.322], [3.993, 5.579, 15.6], [4.771, 2.083, 7.218], [7.656, 3.997, 5.626], [1.25, 4.74, 9.796], [1.164, 9.407, 5.484], [3.706, 4.853, 7.818], [9.131, 0.048, 5.724], [4.774, 4.974, 9.075], [3.899, 6.18, 6.882], [8.029, 3.511, 10.078], [9.299, 10.493, 7.354], [8.481, 2.146, 10.848], [6.142, 9.207, 10.587], [2.683, 5.951, 16.563], [9.624, 7.906, 7.441], [9.668, 8.629, 10.87], [3.367, 4.672, 14.346], [7.14, 10.252, 11.365], [3.671, 10.068, 10.537], [0.422, 7.996, 5.075], [1.249, 1.208, 12.014], [6.586, 5.944, 10.698], [5.42, 6.326, 9.682], [3.931, 3.467, 6.986], [6.352, 2.299, 7.086], [4.395, 0.877, 6.174], [0.125, 0.099, 5.018], [2.744, 9.601, 5.225], [6.527, 0.029, 12.811], [3.985, 0.949, 15.023], [9.46, 7.758, 5.805], [8.832, 7.245, 10.854], [7.792, 2.586, 6.432], [8.871, 6.288, 5.585], [8.303, 5.422, 12.699], [7.33, 1.055, 10.426], [10.251, 4.583, 14.329], [8.246, 1.367, 5.442], [4.65, 8.824, 11.033], [8.867, 2.793, 7.643], [8.562, 2.284, 12.422], [2.251, 5.004, 8.516], [7.91, 5.144, 7.966], [9.089, 5.712, 14.083], [3.472, 9.816, 7.997], [10.347, 9.185, 9.511], [4.633, 4.256, 19.781], [5.859, 9.305, 19.69], [1.616, 9.513, 23.832], [8.648, 7.796, 18.109], [1.006, 3.958, 18.888], [8.824, 4.446, 17.854], [8.481, 6.01, 20.171], [6.859, 6.015, 23.835], [3.538, 8.27, 18.033], [3.304, 2.048, 16.041], [1.931, 7.763, 22.015], [9.674, 9.518, 23.782], [9.67, 6.022, 23.79], [4.116, 8.69, 12.544], [3.341, 2.521, 20.191], [5.711, 0.765, 23.403], [4.461, 4.272, 21.822], [8.303, 6.019, 22.313], [8.44, 9.565, 20.118], [4.604, 7.779, 19.638], [4.461, 0.766, 21.817], [7.186, 4.267, 22.019], [9.906, 7.703, 19.658], [7.186, 0.767, 22.019], [5.647, 6.035, 19.158], [4.417, 6.025, 23.78], [0.468, 6.018, 19.976], [0.918, 3.203, 16.472], [5.715, 4.267, 23.407], [9.723, 0.668, 19.712], [7.185, 7.767, 22.021], [9.662, 4.396, 19.727], [1.934, 0.765, 22.015], [9.713, 0.767, 21.829], [9.673, 2.517, 23.784], [6.86, 9.517, 23.835], [1.931, 4.269, 22.009], [3.049, 9.515, 22.299], [4.418, 9.518, 23.772], [4.824, 0.791, 19.648], [7.312, 9.49, 18.223], [0.468, 0.765, 23.41], [9.712, 4.269, 21.83], [5.71, 7.766, 23.407], [1.759, 7.592, 13.894], [0.469, 4.266, 23.41], [1.246, 9.853, 16.755], [0.466, 7.764, 23.413], [3.337, 9.529, 20.234], [1.615, 6.012, 23.833], [0.465, 9.457, 19.968], [1.616, 2.519, 23.826], [3.234, 6.06, 20.11], [9.018, 0.222, 17.807], [9.396, 3.712, 16.088], [3.051, 6.017, 22.302], [8.301, 9.517, 22.311], [4.418, 2.518, 23.771], [2.196, 2.505, 17.979], [6.86, 2.516, 23.831], [5.787, 2.743, 19.376], [0.948, 1.156, 18.824], [8.303, 2.516, 22.309], [1.974, 9.701, 18.688], [3.05, 2.518, 22.297], [3.501, 4.102, 18.142], [3.431, 0.758, 18.257], [9.713, 7.764, 21.829], [1.08, 7.622, 18.197], [1.951, 5.771, 18.583], [9.942, 10.462, 15.98], [4.46, 7.765, 21.819], [1.627, 2.966, 14.268], [7.222, 6.215, 17.485], [5.589, 1.056, 15.138], [6.037, 8.79, 14.588], [8.321, 5.58, 15.5], [7.715, 1.373, 14.155], [2.397, 10.11, 12.87], [6.19, 0.648, 18.051], [3.579, 9.865, 15.035], [2.527, 8.138, 16.053], [7.637, 2.898, 15.731], [5.731, 2.691, 16.931], [6.831, 7.553, 12.784], [8.191, 9.945, 15.224], [9.627, 7.255, 13.978], [0.394, 9.67, 14.206], [4.264, 7.035, 14.877], [8.9, 2.498, 20.131], [9.923, 1.732, 10.163], [3.186, 6.315, 12.578]]}, "notes_on_the_results": {"known_limit": "Where our DFT code holds a lanthanide's 4f shell in the core, it uses pslibrary's PAW files with an added f projector. That projector was set by agreement with VASP, so a repeat in VASP isn't wholly independent. "}, "run_times": ["melt and quench of 2 cells with the learned potential PET-MAD, 64 runs (164 atoms): 2,774 to 5,912 s each on 4 vCPUs (AMD EPYC, Intel Xeon).", "r²SCAN relaxation in our DFT code, 128 runs (164 atoms): 111 to 2,070 s each on 16 vCPUs (AMD EPYC, Intel Xeon).", "HSE06 single point in our DFT code, 4 runs (164 atoms): 469 to 1,177 s each on 16 vCPUs (AMD EPYC, Intel Xeon)."]}